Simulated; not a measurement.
{"formula": "C12H8O2", "space_group": "P2_1/c", "property": "relaxed structure and formation energy", "method": {"name": "r²SCAN+rVV10", "program": "dft", "known_error": "On molecular and organic crystals with hydrogen in our tests, none with a Hubbard U, it put 14 formation energies 0.1 eV per atom below their measured enthalpies, and made volumes 5% too small, on average. Its competing phases and elements may have used any of our builds. Put on one zero, their energies agreed within 0.13 meV per atom in nine of ten, but about one magnetic run in fifty ended in another state."}, "notes": ["The hull is built from a list of measured and predicted phases of these elements, in the same method. Most of those were relaxed by a learned potential and then loosely by DFT, which in a few left the potential's cell as it was.", "The formation energy leaves out zero-point energy, which matters with so much hydrogen.", "The cohesive energy is relative to free atoms, and not to free molecules.", "An organic compound can lie far above the hull and still keep, since its bonds change only over high barriers.", "The groups are judged by their atoms' distances, and leave out bonds to metals.", "A label such as C1 counts that element's sites, in the structure's order.", "The formation energy is relative to graphite, H₂ molecules and O₂ molecules."], "caution": "Some of these results are doubtful; see the notes after them.", "structure": {"cell": {"a": 3.66, "b": 11.792, "c": 9.41, "beta": 89.71}, "sites": [["C", "4e", 0.0752, 0.1227, 0.1958], ["C", "4e", 0.1757, 0.1903, 0.3189], ["C", "4e", 0.1759, 0.0031, 0.1997], ["C", "4e", 0.3321, 0.5429, 0.8162], ["C", "4e", 0.3424, 0.1439, 0.4326], ["C", "4e", 0.4209, 0.0243, 0.4395], ["H", "4e", 0.1089, 0.2202, 0.8173], ["H", "4e", 0.1166, 0.5477, 0.6064], ["H", "4e", 0.3888, 0.6329, 0.8171], ["H", "4e", 0.4155, 0.1988, 0.5198], ["O", "4e", 0.0925, 0.6643, 0.4059]], "relaxed_in": "r²SCAN+rVV10", "before_relaxation": {"source": "a measured one from the Crystallography Open Database", "space_group": "P2_1/c", "cell": {"a": 3.767, "b": 11.932, "c": 9.487, "beta": 90.18}, "sites": [["C", "4e", 0.0739, 0.1214, 0.198], ["C", "4e", 0.1733, 0.188, 0.3211], ["C", "4e", 0.174, 0.0028, 0.2023], ["C", "4e", 0.3302, 0.5425, 0.8169], ["C", "4e", 0.3378, 0.1425, 0.4333], ["C", "4e", 0.4211, 0.0234, 0.4409], ["H", "4e", 0.114, 0.2335, 0.82], ["H", "4e", 0.122, 0.5399, 0.622], ["H", "4e", 0.388, 0.6273, 0.8164], ["H", "4e", 0.396, 0.1908, 0.512], ["O", "4e", 0.0895, 0.6622, 0.4027]]}}, "values": {"formation_energy_eV_per_atom": -0.073, "energy_above_hull_meV_per_atom": 276, "cohesive_energy_eV_per_atom": 5.39, "band_gap_eV": 0.98, "gap_is_direct": false, "least_direct_gap_eV": 1.0, "density_g_per_cm3": 1.51, "volume_Å3_per_atom": 9.23, "magnetic_order": "none", "covalent_groups_of_non_metals_per_formula_unit": {"C12H8O2": 1}, "dimensions_of_bonding": 0, "is_polar": false, "nearest_neighbours_Å": {"C–H": 1.08, "C–O": 1.24, "C–C": 1.35}, "neighbours": {"C1": "1 O at 1.24 Å and 2 C at 1.45 and 1.46 Å", "C2, C3, C4 and C5": "1 H at 1.08 to 1.09 Å and 2 C at 1.35 to 1.46 Å (C–C–C 121 to 122°)", "C6": "3 C (1 at 1.40 and 2 at 1.44 Å)", "H1, H2, H3 and H4": "1 C at 1.08 to 1.09 Å", "O": "1 C at 1.24 Å"}, "lowest_mixture_of_other_formulas": [{"formula": "C", "share_of_atoms": 0.5}, {"formula": "H2O", "space_group": "R-3", "share_of_atoms": 0.273, "formation_energy_eV_per_atom": -1.067, "structure_is_from": "the Materials Project"}, {"formula": "CH4", "space_group": "I-43m", "share_of_atoms": 0.227, "formation_energy_eV_per_atom": -0.258, "structure_is_from": "the Materials Project"}], "energy_above_that_mixture_meV_per_atom": 276}, "measured": ["Measured at 100 K: a = 3.767 Å, b = 11.932 Å, c = 9.487 Å and β = 90.18° (Journal of Organic Chemistry, 2022; COD 4039002). The relaxed volume is 4.8% smaller. In the measured cell, the relaxed fractional coordinates put every atom but H within 0.05 Å of its measured place, and every H within 0.18 Å. A measured place of H is often rough, above all where it was found with X-rays, which hardly see H and put it too near the atom that it is bonded to.", "Measured: volume 9.69 Å³/atom (100 K, diffraction)."], "notes_on_the_results": {"notes": ["DFT reaches this structure both by itself and after a learned potential has taken the relaxation's first steps. No distortion of lower symmetry was looked for, except any that an order of spins or orbitals brings, so the crystal may be unstable against one.", "The strongest bonds, judged by their lengths, form separate C₁₂H₈O₂ groups, and the shortest contact between those is H–H at 2.31 Å. Between atoms other than H it is C–O at 3.15 Å.", "Another structure of this formula, one from the Materials Project in space group Pbcn, whose strongest bonds, judged by their lengths, form chains, lies 27 meV per atom below the crystal. That structure has a formation energy of −0.101 eV per atom and 9.3 Å³ per atom, and is listed with 44 atoms in its primitive cell. On its own mesh of k-points, that structure's gap is 2.9 eV in r²SCAN+rVV10.", "No moments survive from a start with parallel spins.", "The band gap is indirect, from a point near k = (0.01, 0, 0.28) to Γ. At their nearest, the two edges' k-points lie 0.19 Å⁻¹ apart. The least direct gap lies at Γ. Here k is in the reciprocal axes of the conventional cell.", "In our tests on crystals of molecules, so narrow a gap in r²SCAN+rVV10 was typically 25 to 40% narrower than HSE06's, which may itself be too narrow."]}, "run_times": {"relaxation_and_ground_state": ["The learned potential PET-MAD, first guess at the structure, which DFT may not use (44 atoms): 31 s on 4 vCPUs (AMD EPYC).", "r²SCAN+rVV10 single point, 2 runs (44 atoms, 20 k-points, spin-polarised): 10 to 11 s each on 16 vCPUs (AMD EPYC).", "r²SCAN+rVV10 relaxation, 5 runs (44 atoms): from 8 s (24 k-points, 2 steps) to 17 s (20 k-points, 12 steps) on 16 vCPUs (AMD EPYC), summing to 68 s.", "r²SCAN+rVV10 single point with band energies, 3 runs (44 atoms, 56 k-points): from 12 s (bands at 40 k-points) to 26 s (bands at 114 k-points) on 16 vCPUs (AMD EPYC), summing to 55 s.", "Together these used 40 vCPU-minutes."]}}